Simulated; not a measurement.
{"formula": "LaPtGe2", "space_group": "Immm", "property": "relaxed structure and formation energy", "method": {"name": "r²SCAN", "program": "dft", "known_error": "On alloys and other crystals with few anions or none in our tests, it missed measured formation enthalpies by 0.05 eV per atom and volumes by 1.5% on average. Its competing phases and elements may have used any of our builds. Put on one zero, their energies agreed within 0.13 meV per atom in nine of ten, but about one magnetic run in fifty ended in another state."}, "notes": ["A learned potential took the relaxation's first steps, and DFT finished it. No distortion of lower symmetry was looked for, except any that an order of spins or orbitals brings, so the crystal may be unstable against one.", "The values with spin–orbit coupling rest on a further run, with no atom moved. All the others leave it out.", "The hull is built from a list of measured and predicted phases of these elements, in the same method. Most of those were relaxed by a learned potential and then loosely by DFT, which in a few left the potential's cell as it was.", "In our tests the cohesive energies of 22 transition metals missed by 0.4 eV per atom on average, and a compound carries its elements' errors in proportion.", "The states at the Fermi level are averaged over about 0.1 eV.", "A label such as La1 counts that element's sites, in the structure's order.", "The formation energy is relative to double hcp La, fcc Pt and diamond Ge."], "values": {"formation_energy_eV_per_atom": -0.991, "energy_above_hull_meV_per_atom": 20, "cohesive_energy_eV_per_atom": 5.33, "band_gap_eV": 0.0, "states_at_fermi_level_per_eV_per_atom": 0.31, "unenhanced_sommerfeld_coefficient_mJ_per_K2_per_mol_of_atoms": 0.72, "density_g_per_cm3": 9.53, "volume_Å3_per_atom": 20.88, "magnetic_order": "none", "formation_energy_with_spin_orbit_eV_per_atom": -0.985, "band_gap_with_spin_orbit_eV": 0.0, "states_at_fermi_level_with_spin_orbit_per_eV_per_atom": 0.3, "dimensions_of_bonding": 3, "is_polar": false, "nearest_neighbours_Å": {"Ge–Ge": 2.46, "Pt–Ge": 2.52, "La–Ge": 3.09}, "neighbours": {"La1": "10 Ge (4 at 3.36, 2 at 3.43 and 4 at 3.44 Å), 4 Pt at 3.37 Å and 2 La at 4.03 Å", "La2": "8 Ge (4 at 3.09, 2 at 3.11 and 2 at 3.12 Å), 6 Pt (2 at 3.27 and 4 at 3.32 Å) and 2 La at 4.03 Å [1 more Ge at 3.71 Å]", "Pt": "5 Ge at 2.52 to 2.71 Å and 5 La (1 at 3.27, 2 at 3.32 and 2 at 3.37 Å)", "Ge1": "1 Ge at 2.46 Å, 2 Pt at 2.52 Å and 4 La at 3.44 Å [4 more Ge at 3.34 Å]", "Ge2": "1 Ge at 2.48 Å, 2 Pt at 2.59 Å and 6 La (2 at 3.12 and 4 at 3.36 Å)", "Ge3": "3 Pt (2 at 2.53 and 1 at 2.71 Å), 1 Ge at 2.68 Å and 4 La (2 at 3.09, 1 at 3.11 and 1 at 3.43 Å) [4 more Ge at 3.34 to 3.35 Å]"}, "lowest_mixture_of_other_formulas": [{"formula": "La3Pt4Ge6", "space_group": "P2_1/m", "share_of_atoms": 0.542, "formation_energy_eV_per_atom": -1.024, "structure_is_by_analogy": true}, {"formula": "La2PtGe3", "space_group": "Fmmm", "share_of_atoms": 0.25, "formation_energy_eV_per_atom": -1.054, "structure_is_from": "Alexandria"}, {"formula": "LaPtGe3", "space_group": "I4mm", "share_of_atoms": 0.208, "formation_energy_eV_per_atom": -0.798, "structure_is_by_analogy": true}], "energy_above_that_mixture_meV_per_atom": -6}, "structure": {"cell": {"a": 4.503, "b": 8.889, "c": 16.689}, "sites": [["La", "4g", 0, 0.2429, 0], ["La", "4i", 0, 0, 0.2039], ["Pt", "8l", 0, 0.2453, 0.3503], ["Ge", "4i", 0, 0, 0.4262], ["Ge", "4j", 0.5, 0, 0.0742], ["Ge", "8l", 0, 0.3493, 0.1979]], "relaxed_in": "r²SCAN", "before_relaxation": {"source": "a calculated one from the Alexandria database", "space_group": "Immm", "cell": {"a": 4.521, "b": 8.943, "c": 16.734}, "sites": [["La", "4g", 0, 0.2432, 0], ["La", "4i", 0, 0, 0.2045], ["Pt", "8l", 0, 0.2476, 0.3508], ["Ge", "4i", 0, 0, 0.4252], ["Ge", "4j", 0.5, 0, 0.0743], ["Ge", "8l", 0, 0.3492, 0.1968]]}}, "notes_on_the_results": {"notes": ["The crystal lies 20 meV per atom above another structure of this formula, one built by analogy with a form of LaPtSi₂, in space group Cmcm. That structure has a formation energy of −1.011 eV per atom and 21.2 Å³ per atom, and is listed with 8 atoms in its primitive cell. On its own mesh of k-points, that structure's gap is zero in r²SCAN.", "The relaxed crystal is itself among the listed phases, one built by analogy with a form of PrPtGe₂.", "No lower state came from starting with parallel spins."]}, "run_times": {"relaxation_and_ground_state": ["The learned potential PET-MAD, first guess at the structure, which DFT may not use (16 atoms): 11 s on 4 vCPUs (AMD EPYC).", "r²SCAN single point, 2 runs (16 atoms): 17 s (120 k-points, light settings) and 32 s (45 k-points, spin-polarised) on 4 vCPUs (Intel Xeon).", "r²SCAN single point, 3 runs (16 atoms): from 17 s (288 k-points) to 19 s (120 k-points, spin-polarised, light settings) on 16 vCPUs (Intel Xeon), summing to 55 s.", "r²SCAN relaxation, 2 runs (16 atoms): 34 s (135 k-points, 7 steps) and 45 s (288 k-points, 6 steps) on 16 vCPUs (Intel Xeon).", "r²SCAN single point with band energies (16 atoms, 135 k-points, bands at 136 k-points): 36 s on 16 vCPUs (Intel Xeon).", "r²SCAN single point with density of states (16 atoms, 80 k-points, 640-point k-mesh for the density of states): 19 s on 16 vCPUs (Intel Xeon).", "r²SCAN+SOC single point with density of states (16 atoms, 80 k-points, 640-point k-mesh for the density of states): 86 s on 16 vCPUs (Intel Xeon).", "Together these used 77 vCPU-minutes."]}}